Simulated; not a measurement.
{"formula": "Ga4SnSe7", "space_group": "Pc", "property": "relaxed structure and ground state", "method": {"name": "r²SCAN+D4", "program": "dft", "in_general": "The crystal is relaxed with density functional theory in a plane-wave PAW code, using r²SCAN+D4, with spin. That is r²SCAN, a meta-GGA functional, with the D4 correction for dispersion forces. DFT starts from a learned potential's guess (PET-MAD or PET-OMat) where that lies near the starting structure, and from the starting structure too where the guess goes far. A few collinear magnetic orders are tried wherever a moment survives, and the relaxation keeps the starting symmetry unless such an order lowers it. All this is at 0 K, for perfectly ordered crystals, without zero-point energy, spin–orbit coupling or a Hubbard U. D4 adds an attraction between pairs of atoms, whose strength goes by their elements, their numbers of neighbours and their estimated charges, and a term for triples. For many elements the pairs' strength can change abruptly with the number of neighbours, which put steps of up to 40 meV per atom in the energies of their measured crystals as we scaled the cells. Such steps turned up with Be, Na, Mg, K, Ca, Cr, Mn, Fe, Co, Ni, Rb, Sr, Tc, Ru, Pd, In, Sn, Cs, Ba, Eu, Re, Os, Tl and Pb, though seldom with some of them. Smaller ones, of up to about 7 meV per atom, also turned up with some of the other elements, most often Mo and W."}, "notes": ["The dispersion term of r²SCAN+D4 can change abruptly with an atom's number of neighbours. As we scaled measured crystals' cells, this put steps of up to 7 meV per atom in the energies of some with Sn. We didn't check this crystal or its elements' references for such a step. One could make its cell and energy wrong."], "structure": {"cell": {"a": 7.604, "b": 6.688, "c": 13.065, "beta": 106.75}, "sites": [["Ga", "2a", 0, 0.0613, 0], ["Ga", "2a", 0.2489, 0.4244, 0.5074], ["Ga", "2a", 0.3722, 0.2463, 0.2426], ["Ga", "2a", 0.5032, 0.0728, 0.0028], ["Sn", "2a", 0.8479, 0.3643, 0.195], ["Se", "2a", 0.0915, 0.0565, 0.1936], ["Se", "2a", 0.2118, 0.2441, 0.9236], ["Se", "2a", 0.3716, 0.415, 0.6945], ["Se", "2a", 0.4857, 0.2678, 0.4387], ["Se", "2a", 0.6083, 0.0522, 0.1961], ["Se", "2a", 0.7297, 0.2664, 0.9541], ["Se", "2a", 0.9547, 0.2743, 0.4347]], "relaxed_in": "r²SCAN+D4", "starting_structure": "a measured one from the Crystallography Open Database", "before_relaxation": {"space_group": "Pc", "cell": {"a": 7.577, "b": 6.666, "c": 13.023, "beta": 106.68}, "sites": [["Ga", "2a", 0, 0.0616, 0], ["Ga", "2a", 0.2491, 0.4235, 0.5075], ["Ga", "2a", 0.3723, 0.2482, 0.2421], ["Ga", "2a", 0.5039, 0.0732, 0.0023], ["Sn", "2a", 0.8464, 0.3718, 0.1912], ["Se", "2a", 0.09, 0.0601, 0.1941], ["Se", "2a", 0.2121, 0.2449, 0.9241], ["Se", "2a", 0.3688, 0.412, 0.6948], ["Se", "2a", 0.4854, 0.2689, 0.439], ["Se", "2a", 0.6092, 0.056, 0.1958], ["Se", "2a", 0.7288, 0.2666, 0.9505], ["Se", "2a", 0.9546, 0.2755, 0.4351]]}}, "values": {"volume_Å3_per_atom": 26.51, "density_g_per_cm3": 4.96, "formation_energy_eV_per_atom": -0.67, "band_gap_eV": 2.14, "least_direct_gap_eV": 2.23, "magnetic_order": "none"}, "measured": ["Measured at an unlisted temperature: a = 7.577 Å, b = 6.666 Å, c = 13.023 Å and β = 106.68° (Luo et al., Chemistry of Materials, 2014; COD 4001921). The relaxed volume is 1.0% larger. In the measured cell, the relaxed fractional coordinates put every atom within 0.07 Å of its measured place."], "notes_on_the_results": {"notes": ["Relaxed Ga₄SnSe₇: space group Pc, 24 atoms in the primitive cell, 26.51 Å³ per atom, 4.96 g/cm³", "Neighbours: Ga1, Ga2, Ga3 and Ga4 have 4 Se at 2.35 to 2.47 Å [GaSe₄ tetrahedron, angles 101 to 120°]. Sn has 4 Se (2 at 2.77, 1 at 3.06 and 1 at 3.08 Å) [SnSe₄, all to one side, with angles of 80, 81, 83 and 156°]. Se1, Se5, Se6 and Se7 have 2 Ga at 2.38 to 2.43 Å (101 to 105° apart) and 1 Sn at 2.77 to 3.08 Å. Se2 and Se4 have 3 Ga at 2.42 to 2.47 Å. Se3 has 2 Ga at 2.35 Å (103° apart). The shortest Ga–Sn distance is 3.63 Å and Ga–Ga 3.67 Å.", "Formation energy: −0.670 eV per atom, from α-Ga (space group Cmce), grey Sn (space group Fd-3m) and trigonal Se (space group P3_121).", "Magnetism: no moments survive from a start with parallel spins.", "Band gap (r²SCAN+D4): 2.14 eV, indirect, from the zone-boundary point k = (0.5, 0, 0) to Γ. The least direct gap is 2.23 eV, at Γ. Here k is in the reciprocal axes of the conventional cell."]}, "run_times": {"this_calculation": ["The learned potential PET-MAD, first guess at the structure, which DFT may not use (24 atoms): 11 s on 4 vCPUs (AMD EPYC).", "r²SCAN+D4 single point, 2 runs (24 atoms): 20 s (18 k-points, spin-polarised) and 25 s (72 k-points) on 16 vCPUs (AMD EPYC).", "r²SCAN+D4 relaxation (24 atoms, 18 k-points, 8 steps): 23 s on 16 vCPUs (AMD EPYC).", "r²SCAN+D4 single point with band energies, 2 runs (24 atoms, 18 k-points): 18 s (bands at 21 k-points) and 41 s (bands at 68 k-points) on 16 vCPUs (AMD EPYC).", "Together these used 35 vCPU-minutes."]}}